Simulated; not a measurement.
{"formula": "Co5Ni4Ir", "space_group": "P1", "property": "Bader charges", "method": {"name": "r²SCAN, with Bader's analysis of the density", "program": "our DFT code", "known_error": "In our tests on over 100 crystals, our DFT code's and VASP's mean charges of an element differed by 0.01 e in the median, and by about 0.3 e at most, in perchlorates, where our DFT code's match a calculation with all the electrons."}, "notes": ["Sites are numbered by element in the order of the structure's list, and are given only where an element's atoms differ by 0.05 e or more.", "A Bader charge is not an oxidation state: in a salt it's usually smaller, and in an alloy it also counts how the atoms share the space.", "Our own script averages the atoms' charges, and gives any maximum of the density on a bond between two like atoms of a non-metal or metalloid to those atoms.", "Electrons between the atoms, as in an electride, count as an atom's unless the density has a maximum there.", "The values leave out spin–orbit coupling.", "The remaining notes are on the crystal's structure and ground state.", "r²SCAN puts the magnetic metals Cr, Fe and Co too low in energy beside many of their compounds, so one that has been made can seem unstable, most of all where that element is among its competing phases.", "The magnetic orders were compared without spin–orbit coupling, which is strong on Ir, and can change which is lowest.", "r²SCAN can give a metal moments that are too large, or that the real one lacks, and can choose the wrong order."], "values": {"mean_charges_e": {"Co": 0.2, "Ni": -0.07, "Ir": -0.74}, "charges_of_unlike_sites_e": {"Co1": 0.18, "Co2": 0.21, "Co3": 0.19, "Co4": 0.21, "Co5": 0.23, "Ni1": -0.07, "Ni2": -0.08, "Ni3": -0.03, "Ni4": -0.09}, "mean_basin_volumes_Å3": {"Co": 10.3, "Ni": 10.7, "Ir": 16.2}}, "structure": {"cell": {"a": 4.311, "b": 4.767, "c": 6.483, "alpha": 108.95, "beta": 89.93, "gamma": 116.75}, "sites": [["Co", "1a", 0, 0, 0], ["Co", "1a", 0.0498, 0.7951, 0.2972], ["Co", "1a", 0.2621, 0.2064, 0.7098], ["Co", "1a", 0.5978, 0.198, 0.1972], ["Co", "1a", 0.6548, 0.0133, 0.5056], ["Ni", "1a", 0.4049, 0.8114, 0.8085], ["Ni", "1a", 0.4613, 0.6044, 0.0978], ["Ni", "1a", 0.8052, 0.617, 0.6108], ["Ni", "1a", 0.8587, 0.4033, 0.9025], ["Ir", "1a", 0.2049, 0.4087, 0.4053]], "relaxed_in": "r²SCAN", "starting_structure": "a calculated one from the Alexandria database"}, "ground_state": {"method": "r²SCAN", "program": "our DFT code", "energy_above_hull_meV_per_atom": 22, "magnetic_order": "ferromagnetic"}, "run_times": {"this_property": ["Our DFT code, r²SCAN single point with Bader charges (10 atoms, 880 k-points, spin-polarised): 5.2 min on 16 vCPUs (AMD EPYC)."]}}